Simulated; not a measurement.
{"formula": "MgHf2CoIr2Al2", "space_group": "P-4m2", "property": "magnetocrystalline anisotropy and orbital moments", "method": {"name": "r²SCAN with spin–orbit coupling, in the projected form, by second variation, summed by tetrahedra", "program": "dft", "known_error": "On 20 ferromagnetic metals in our tests, given their measured structures and orders, it had the measured easy direction for 16 and the anisotropy constant within a factor of two for 10, but another order can reverse its sign. r²SCAN has no unique form for spins that can tilt. On 60 random magnets with small cells, in the DFT code but with smearing, older PAW data and coarser k-meshes, the spin–orbit part in its multicollinear form, which we trust less, differed from the projected form's by a median of 21%, and had the other sign for 6. In the projected form, second variation came within 10% of self-consistent runs for 56 of the 58 of those that had both."}, "notes": ["In the calculated order, spins are opposed in all of the Co–Co pairs at 4.44 Å and in none at 6.28 Å. The real crystal's pattern can be another.", "With so heavy an element, second variation can be a third off a self-consistent result.", "The anisotropy is for 0 K, and includes the dipolar energy. We haven't tested the orbital moments against measurements.", "An element's sites are numbered as they come in the structure.", "The remaining notes are on the crystal's structure and ground state.", "r²SCAN puts the magnetic metals Cr, Fe and Co too low in energy beside many of their compounds, so one that has been made can seem unstable, most of all where that element is among its competing phases.", "r²SCAN can give a metal moments that are too large, or that the real one lacks, and can choose the wrong order."], "structure": {"cell": {"a": 4.441, "c": 6.351}, "sites": [["Mg", "1a", 0, 0, 0], ["Hf", "2g", 0, 0.5, 0.2607], ["Co", "1c", 0.5, 0.5, 0.5], ["Ir", "1b", 0.5, 0.5, 0], ["Ir", "1d", 0, 0, 0.5], ["Al", "2g", 0, 0.5, 0.7402]], "relaxed_in": "r²SCAN", "starting_structure": "a calculated one from the Open Quantum Materials Database"}, "values": {"anisotropy_constant_MJ_per_m3": 0.72, "anisotropy_energy_meV_per_magnetic_atom": 0.56, "easy_axis": "c", "direction_is_clear_of_the_k_point_error": true, "orbital_moments_μB": {"spins along c": {"Co": 0.051, "Ir1": 0.009}, "spins along a": {"Co": 0.048, "Ir1": 0.019}}}, "ground_state": {"method": "r²SCAN", "program": "dft", "energy_above_hull_meV_per_atom": 59, "magnetic_order": "antiferromagnetic"}, "notes_on_the_results": {"notes": ["Spin–orbit coupling is added to the collinear state by second variation. In r²SCAN the spin moments within atomic spheres are Co ±1.58, Ir1 ±0.11 μB.", "The easy axis is c. Spins at right angles to it, along a, cost 0.56 meV per magnetic atom more, so K = 0.72 MJ/m³, to within about 0.13 from the k-points and how they are summed.", "In meV per magnetic atom, the energy along a less that along c is made of +0.49 from spin–orbit coupling in second variation with smearing, +0.07 from removing the smearing and +0.00 from the dipolar fields between the atoms (without a sample's shape). Half the change in each element's spin–orbit energy is Mg +0.00, Hf +0.34, Co +0.08, Ir +0.02, Al +0.00. That splits what two elements cause together equally between them, and would add up to the first part if second order were exact.", "Orbital moments are means over a site's atoms, projected on orthogonalised (Löwdin) atomic orbitals, in second variation, and positive where parallel to the atom's spin.", "The dipolar part is summed over the spin density of the run without spin–orbit coupling. It leaves out each atom's field on itself, taking an atom to be all the points that lie nearest to it.", "In its projected form, r²SCAN sees the spin density only along the direction that is being tested, so a tilt of the spins away from that direction has no exchange field.", "The finest k-mesh has 5,832 points. The directions' energies are summed on it by tetrahedra, which have no smearing but converge more slowly with the k-mesh. The density, the spin and orbital moments and the elements' shares have a Gaussian smearing of 0.1 eV. The PAW data and the cutoff, of 627 eV, are the defaults of the DFT code."]}, "run_times": {"this_property": ["r²SCAN single point (16 atoms, 216 k-points, spin-polarised): 1.9 min on 8 vCPUs (Intel Xeon).", "NumPy and SciPy, dipolar sum over the spin density: 18 s on 8 vCPUs (Intel Xeon).", "r²SCAN single point with force-theorem magnetic anisotropy, continued from the converged state, 2 runs (16 atoms, 216 k-points, spin-polarised): 23 min (1,728-point k-mesh for the non-self-consistent bands) and 44 min (5,832-point k-mesh for the non-self-consistent bands) on 8 vCPUs (Intel Xeon).", "Together these used 9.3 vCPU-hours."]}}